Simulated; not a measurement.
{"formula": "YAg2In", "space_group": "Fm-3m", "property": "relaxed structure and formation energy", "method": {"name": "r²SCAN", "program": "dft", "known_error": "On alloys and other crystals with few anions or none in our tests, it missed measured formation enthalpies by 0.05 eV per atom and volumes by 1.5% on average."}, "notes": ["A learned potential took the relaxation's first steps, and DFT finished it. No distortion of lower symmetry was looked for, except any that an order of spins or orbitals brings, so the crystal may be unstable against one.", "The hull is built from a list of measured and predicted phases of these elements, in the same method. Most of those were relaxed by a learned potential and then loosely by DFT, which in a few left the potential's cell as it was.", "In our tests the cohesive energies of 22 transition metals missed by 0.4 eV per atom on average, and a compound carries its elements' errors in proportion.", "The states at the Fermi level are averaged over about 0.1 eV.", "The formation energy is relative to hcp Y (ferromagnetic in r²SCAN, unlike the real metal; the moments lower it by about 40 meV per atom), fcc Ag and tetragonal In.", "Our list of phases has no other structure of this formula, so none was compared."], "values": {"formation_energy_eV_per_atom": -0.41, "energy_above_hull_meV_per_atom": 0, "cohesive_energy_eV_per_atom": 3.47, "band_gap_eV": 0.0, "states_at_fermi_level_per_eV_per_atom": 0.34, "unenhanced_sommerfeld_coefficient_mJ_per_K2_per_mol_of_atoms": 0.79, "density_g_per_cm3": 8.29, "volume_Å3_per_atom": 21.0, "magnetic_order": "none", "dimensions_of_bonding": 3, "is_polar": false, "nearest_neighbours_Å": {"Ag–In": 3.01, "Y–Ag": 3.01}, "neighbours": {"Y": "8 Ag at 3.01 Å and 6 In at 3.48 Å", "Ag": "4 In at 3.01 Å, 4 Y at 3.01 Å and 6 Ag at 3.48 Å", "In": "8 Ag at 3.01 Å and 6 Y at 3.48 Å"}, "lowest_mixture_of_other_formulas": [{"formula": "YAgIn", "space_group": "P-62m", "share_of_atoms": 0.75, "formation_energy_eV_per_atom": -0.513, "structure_is_by_analogy": true}, {"formula": "Ag", "share_of_atoms": 0.25}], "energy_above_that_mixture_meV_per_atom": -25}, "measured": ["Measured at an unlisted temperature: a = 6.914 Å (Galera et al., Journal of the Less Common Metals, 1984; COD 1509655). The relaxed volume is 1.7% larger.", "Measured: volume 20.66 Å³/atom (diffraction)."], "structure": {"cell": {"a": 6.952}, "sites": [["Y", "4a", 0, 0, 0], ["Ag", "8c", 0.25, 0.25, 0.25], ["In", "4b", 0.5, 0.5, 0.5]], "relaxed_in": "r²SCAN", "before_relaxation": {"source": "a measured one from the Crystallography Open Database", "space_group": "Fm-3m", "cell": {"a": 6.914}, "sites": [["Y", "4a", 0, 0, 0], ["Ag", "8c", 0.25, 0.25, 0.25], ["In", "4b", 0.5, 0.5, 0.5]]}}, "notes_on_the_results": {"notes": ["The relaxed crystal is itself among the listed phases, one from the Materials Project, and the Materials Project or the COD lists a sample in its space group.", "No lower state came from starting with parallel spins."]}, "run_times": {"relaxation_and_ground_state": ["r²SCAN single point, 4 runs (4 atoms): from 3 s (5×5×5 k-mesh, spin-polarised) to 8 s (7×7×7 k-mesh, spin-polarised, light settings) on 4 vCPUs, summing to 19 s.", "r²SCAN relaxation, 2 runs (4 atoms, 4 steps): 5 s (432 k-points) and 34 s (14×14×14 k-mesh) on 4 vCPUs.", "r²SCAN single point with band energies (4 atoms, 8×8×8 k-mesh, bands at 108 k-points): 4 s on 4 vCPUs (AMD EPYC).", "Together these used 4.1 vCPU-minutes."]}}